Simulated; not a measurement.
{"formula": "AgAuSn", "space_group": "R-3m", "property": "plasma frequency and Fermi velocity", "method": {"name": "r²SCAN", "program": "The DFT code and BoltzTraP2 26.3.1", "known_error": "In our tests on 28 metals, its plasma frequencies missed the measured ones by 13% in the median and were mostly too high, most of all in the magnets Fe and FeSn, at 1.7 and 2.6 times the measured."}, "notes": ["BoltzTraP2 interpolated the bands from 168 irreducible k-points. The sums over the Fermi surface are at 300 K, without spin–orbit coupling. The plasma frequency is Drude's, unscreened. All electrons are taken to have one mean free path λ, which isn't calculated. Correlations that make electrons heavier are left out."], "values": {"plasma_frequency_eV": 5.63, "rms_fermi_velocity_1e5_m_per_s": 9.66, "resistivity_times_mean_free_path_1e-16_ohm_m2": 15.4, "lowest_plasma_frequency_eV": 4.58, "highest_plasma_frequency_eV": 6.1, "resistivity_times_mean_free_path_along_best_axis_1e-16_ohm_m2": 13.2, "resistivity_times_mean_free_path_along_worst_axis_1e-16_ohm_m2": 23.1}, "structure": {"cell": {"a": 4.573, "c": 21.606}, "sites": [["Ag", "3a", 0, 0, 0], ["Ag", "3b", 0, 0, 0.5], ["Au", "6c", 0, 0, 0.1256], ["Sn", "6c", 0, 0, 0.2617]], "relaxed_in": "r²SCAN", "starting_structure": "a calculated one from the Alexandria database"}, "ground_state": {"method": "r²SCAN", "program": "dft", "energy_above_hull_meV_per_atom": 75, "magnetic_order": "none"}, "notes_on_the_results": {"notes": ["The plasma frequency is 6.10 eV in the ab plane and 4.58 along c, with a root mean square of 5.63. On their own k-mesh, these sums have 0.28 states per eV and atom at the Fermi level.", "The resistivity times λ is 13.2 × 10⁻¹⁶ Ω m² in the ab plane and 23.1 along c, with a harmonic mean of 15.4."]}, "run_times": {"this_property": ["r²SCAN single point with band energies, 2 runs (6 atoms, 392 k-points): 18 s (bands at 168 k-points) and 21 s (bands at 72 k-points) on 4 vCPUs (Intel Xeon).", "r²SCAN single point with band energies (6 atoms, 392 k-points, bands at 320 k-points): 10 s on 16 vCPUs (Intel Xeon).", "BoltzTraP2, band interpolation and Boltzmann transport, 2 runs (6 atoms, 5 bands): 12 s (72 irreducible k-points) and 13 s (168 irreducible k-points) on 4 vCPUs (Intel Xeon).", "Together these used 6.9 vCPU-minutes."]}}